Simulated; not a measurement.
{"formula": "SnGeTe2", "space_group": "R3m", "property": "surface energy and band edges", "of": {"face": "(0 1 -1 2)", "terminations": ["Sn, with Te at 0.68 Å beneath it as cut", "Te, with Ge at 0.76 Å beneath it as cut"]}, "method": {"name": "r²SCAN+rVV10 on a slab", "program": "dft"}, "notes": ["The cut breaks 5.6 Ge–Te (2.81 to 3.26 Å) and 2.8 Sn–Te (2.96 Å) bonds per nm², for the two new faces together.", "The slab's two sides differ, so its energy and stress are their means, and any pair of numbers is in the order of the terminations.", "The slab is bare and stoichiometric. A learned potential (PET-OMat) chose its cut.", "The values leave out spin–orbit coupling.", "The remaining notes are on the crystal's structure and ground state.", "With spin–orbit coupling a gap in r²SCAN+rVV10 is usually too narrow, so it needn't be nearer the real one than the gap without."], "caution": "Some of these results are doubtful; see the notes after them.", "structure": {"cell": {"a": 4.184, "c": 24.708}, "sites": [["Sn", "3a", 0, 0, 0], ["Ge", "3a", 0, 0, 0.1752], ["Te", "3a", 0, 0, 0.5974], ["Te", "3a", 0, 0, 0.7841]], "relaxed_in": "r²SCAN+rVV10", "starting_structure": "a calculated one from the Alexandria database", "slab": {"atoms": 24, "thickness_A": 20.9, "surface_cell": {"a": 4.18, "b": 8.58, "gamma": 90.0}}}, "values": {"mean_surface_energy_J_per_m2": null, "ionisation_energy_eV": null, "electron_affinity_eV": null}, "ground_state": {"method": "r²SCAN+rVV10", "program": "dft", "energy_above_hull_meV_per_atom": 63, "magnetic_order": "none"}, "notes_on_the_results": {"notes": ["As cut, the slab seems to have an electric field inside, from a polar cut or from charge that passes between its sides, and it wasn't relaxed. Another termination of this face needn't have one. Such a field tilts a slab's levels, and makes its energy depend on its thickness. So its figures are unreliable, and none is given as a value.", "The remaining notes are on the crystal's structure and ground state.", "Another structure of this formula, one from Alexandria in space group R-3m, lies 27 meV per atom below the crystal.", "In r²SCAN+rVV10, a gap as narrow as this crystal's is often half the real one, or less."], "on_the_method": {"known_error": "None applies, since it gives no value."}}, "run_times": {"this_property": ["The learned potential PET-OMat, first guess at the structure, which DFT may not use (4 atoms): 12 s on 4 vCPUs (AMD EPYC).", "The learned potential PET-OMat, screening and relaxations of candidate slabs, 6 runs (at most 128 atoms): from 32 s (1 face) to 2.8 min (12 faces) on 16 vCPUs, summing to 7.1 min.", "r²SCAN+rVV10 single point, 16 runs: from 13 s (4 atoms, 245 k-points) to 2.0 min (4 atoms, 1,729 k-points) on 4 vCPUs (AMD EPYC), summing to 11 min.", "r²SCAN+rVV10 single point, 33 runs: from 14 s (12 atoms, 169 k-points, cell with vacuum) to 4.5 min (56 atoms, 42 k-points, cell with vacuum) on 16 vCPUs, summing to 50 min.", "r²SCAN+rVV10 relaxation in a fixed cell, 3 runs (cell with vacuum): from 51 s (28 atoms, 18 k-points, 6 steps) to 78 s (28 atoms, 36 k-points, 6 steps) on 16 vCPUs (AMD EPYC), summing to 3.1 min.", "r²SCAN+rVV10 single point with band energies (28 atoms, 78 k-points, bands at 21 k-points, cell with vacuum): 1.7 min on 16 vCPUs (AMD EPYC).", "r²SCAN+rVV10 single point with band energies (4 atoms, 196 k-points, bands at 1 k-point): 8 s on 4 vCPUs (AMD EPYC).", "HSE06 single point with band energies (4 atoms, 196 k-points, bands at 7 k-points): 33 s on 16 vCPUs (AMD EPYC).", "HSE06 single point (20 atoms, 15 k-points, cell with vacuum): 12 min on 16 vCPUs (AMD EPYC).", "Together these used 21 vCPU-hours.", "These runs were for 13 cuts of its faces together."]}}